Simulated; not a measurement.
{"series": "Ions by the loss of SMe2 from M(CO)4(SMe2), in the gas", "what_changes": "the central atom, M", "about": "These values are gathered from the members' own records, and the series may have further members that aren't given here. A pair of members is compared in the methods that have both. The methods disagree on it if two put it in opposite orders, each by more than any stated margin, and it's otherwise too close to tell if one is within that margin. Signs are counted likewise. A percentage is null where the mean size is within the margin. Agreement between methods doesn't show that they're right.", "quantities": [{"quantity": "the threshold at 0 K of dissociative ionisation, in eV", "methods_and_checks": ["A threshold is the least energy that an electron has to bring for the parts at rest, with no barrier or resonance calculated, and a negative one means that the step gives out energy. Single points in PySCF, in a triple-zeta basis with diffuse functions (quadruple zeta for CCSD(T)), on ωB97X-D3(BJ) structures, with a shared spin–orbit shift and, unless the value is vertical, zero-point energy. A member may never have been made. Each ion has the lowest form that any start reached. Other isomers weren't searched for, and may lie lower. The check that follows covers only the members that are marked as within it. On 16 measured thresholds of dissociative ionisation (of halomethanes, three hydrides and three carbonyls), ωB97M-V is off by a mean of 0.25 eV (2.1%), which passes the limit of 3% that was set beforehand, as do its trends."], "members": [{"member": "e⁻ + Cr(CO)4(SMe2) → Cr(CO)4⁺ + Me2S + 2 e⁻", "note": "The methods disagree on the spin of Cr(CO)4⁺: the quartet is lower in PBE0-D3(BJ) and r²SCAN-D4, by up to 0.15 eV. The relaxed Cr(CO)4⁺ is taken as the sextet in every method. ωB97M-V lies 0.81 eV outside the other functionals' range for this value, so the main value is unsure. In smaller compounds of transition metals where it did so, CCSD(T) usually lay towards the others.", "ωB97M-V": 7.66, "PBE0-D3(BJ)": 8.47, "r²SCAN-D4": 9.31, "B2GP-PLYP-D3(BJ)": 9.73}, {"member": "e⁻ + W(CO)4(SMe2) → W(CO)4⁺ + Me2S + 2 e⁻", "note": "ωB97M-V lies 0.49 eV outside the other functionals' range for this value, so the main value is unsure. In smaller compounds of transition metals where it did so, CCSD(T) usually lay towards the others.", "ωB97M-V": 9.51, "PBE0-D3(BJ)": 10.0, "r²SCAN-D4": 10.13, "B2GP-PLYP-D3(BJ)": 10.23}, {"member": "e⁻ + Fe(CO)4(SMe2) → Fe(CO)4⁺ + Me2S + 2 e⁻", "note": "The methods disagree on the spin of Fe(CO)4⁺: the quartet is lower in ωB97M-V, by up to 0.05 eV. The relaxed Fe(CO)4⁺ is taken as the doublet in every method. ωB97M-V lies 0.46 eV outside the other functionals' range for this value, so the main value is unsure. In smaller compounds of transition metals where it did so, CCSD(T) usually lay towards the others. Its own record has more doubts.", "ωB97M-V": 8.01, "PBE0-D3(BJ)": 8.48, "r²SCAN-D4": 9.17, "B2GP-PLYP-D3(BJ)": 10.39}, {"member": "e⁻ + Ru(CO)4(SMe2) → Ru(CO)4⁺ + Me2S + 2 e⁻", "note": "ωB97M-V lies 0.41 eV outside the other functionals' range for this value, so the main value is unsure. In smaller compounds of transition metals where it did so, CCSD(T) usually lay towards the others.", "ωB97M-V": 8.2, "PBE0-D3(BJ)": 8.62, "r²SCAN-D4": 8.89, "B2GP-PLYP-D3(BJ)": 9.05}], "agreement": {"margin": 0.05, "all methods": {"on_each_member's_sign": {"agree": 4, "disagree": 0}, "on_each_pair's_order": {"agree": 2, "disagree": 4}}, "PBE0-D3(BJ) against ωB97M-V": {"on_each_member's_sign": {"agree": 4, "disagree": 0}, "on_each_pair's_order": {"agree": 5, "disagree": 0, "too_close_to_tell": 1}, "mean_difference": 0.548, "mean_absolute_difference_as_percent_of_the_mean_size": 6.6, "mean_absolute_difference_in_changes_between_members_as_percent_of_their_mean_size": 20.7}, "r²SCAN-D4 against ωB97M-V": {"on_each_member's_sign": {"agree": 4, "disagree": 0}, "on_each_pair's_order": {"agree": 3, "disagree": 3}, "mean_difference": 1.03, "mean_absolute_difference_as_percent_of_the_mean_size": 12.3, "mean_absolute_difference_in_changes_between_members_as_percent_of_their_mean_size": 62.0}, "B2GP-PLYP-D3(BJ) against ωB97M-V": {"on_each_member's_sign": {"agree": 4, "disagree": 0}, "on_each_pair's_order": {"agree": 3, "disagree": 3}, "mean_difference": 1.51, "mean_absolute_difference_as_percent_of_the_mean_size": 18.0, "mean_absolute_difference_in_changes_between_members_as_percent_of_their_mean_size": 108.0}}}, {"quantity": "the threshold at 0 K of dissociative attachment, with the electron on what remains, in eV", "methods_and_checks": ["A threshold is the least energy that an electron has to bring for the parts at rest, with no barrier or resonance calculated, and a negative one means that the step gives out energy. Single points in PySCF, in a triple-zeta basis with diffuse functions (quadruple zeta for CCSD(T)), on ωB97X-D3(BJ) structures, with a shared spin–orbit shift and, unless the value is vertical, zero-point energy. A member may never have been made. Each ion has the lowest form that any start reached. Other isomers weren't searched for, and may lie lower. Thresholds of attachment aren't checked against measurements."], "members": [{"member": "e⁻ + Cr(CO)4(SMe2) → Cr(CO)4⁻ + Me2S", "note": "In the reference determinant of B2GP-PLYP-D3(BJ), Cr(CO)4⁻ is a mixture of spins (⟨S²⟩ is 0.96, against 0.75 for a pure doublet), which makes B2GP-PLYP-D3(BJ) less sure.", "ωB97M-V": -0.11, "PBE0-D3(BJ)": -0.24, "r²SCAN-D4": -0.39, "B2GP-PLYP-D3(BJ)": 0.1}, {"member": "e⁻ + W(CO)4(SMe2) → W(CO)4⁻ + Me2S", "ωB97M-V": -0.18, "PBE0-D3(BJ)": -0.26, "r²SCAN-D4": -0.39, "B2GP-PLYP-D3(BJ)": -0.06}, {"member": "e⁻ + Fe(CO)4(SMe2) → Fe(CO)4⁻ + Me2S", "note": "The double hybrid lies 1.62 eV outside the other functionals' range for this value. Either side may be wrong, as where one determinant describes a species badly. In the reference determinant of B2GP-PLYP-D3(BJ), Fe(CO)4⁻ is a mixture of spins (⟨S²⟩ is 1.73, against 0.75 for a pure doublet), which makes B2GP-PLYP-D3(BJ) less sure.", "ωB97M-V": -0.87, "PBE0-D3(BJ)": -1.0, "r²SCAN-D4": -1.15, "B2GP-PLYP-D3(BJ)": 0.75}, {"member": "e⁻ + Ru(CO)4(SMe2) → Ru(CO)4⁻ + Me2S", "ωB97M-V": -0.63, "PBE0-D3(BJ)": -0.78, "r²SCAN-D4": -0.95, "B2GP-PLYP-D3(BJ)": -0.7}], "agreement": {"margin": 0.05, "all methods": {"on_each_member's_sign": {"agree": 2, "disagree": 2}, "on_each_pair's_order": {"agree": 2, "disagree": 3, "too_close_to_tell": 1}}, "PBE0-D3(BJ) against ωB97M-V": {"on_each_member's_sign": {"agree": 4, "disagree": 0}, "on_each_pair's_order": {"agree": 5, "disagree": 0, "too_close_to_tell": 1}, "mean_difference": -0.123, "mean_absolute_difference_as_percent_of_the_mean_size": 27.4, "mean_absolute_difference_in_changes_between_members_as_percent_of_their_mean_size": 7.7}, "r²SCAN-D4 against ωB97M-V": {"on_each_member's_sign": {"agree": 4, "disagree": 0}, "on_each_pair's_order": {"agree": 5, "disagree": 0, "too_close_to_tell": 1}, "mean_difference": -0.272, "mean_absolute_difference_as_percent_of_the_mean_size": 60.9, "mean_absolute_difference_in_changes_between_members_as_percent_of_their_mean_size": 12.1}, "B2GP-PLYP-D3(BJ) against ωB97M-V": {"on_each_member's_sign": {"agree": 2, "disagree": 2}, "on_each_pair's_order": {"agree": 3, "disagree": 3}, "mean_difference": 0.47, "mean_absolute_difference_as_percent_of_the_mean_size": 112.8, "mean_absolute_difference_in_changes_between_members_as_percent_of_their_mean_size": 189.0}}}]}